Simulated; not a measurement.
{"formula": "HfSiS", "space_group": "P4/nmm", "property": "Raman spectrum", "method": {"name": "harmonic modes at Γ, from force constants by perturbation theory in r²SCAN", "program": "The DFT code, with our own scripts for the modes and their symmetries", "known_error": "In our tests on 8 metals, half of 23 measured Raman lines were met within 2.1%, but three were 13 to 15% off."}, "notes": ["Only a few kinds of bond are examined in naming a mode's motion, so it may also stretch others.", "The lines' areas aren't calculated.", "The k-points can move a metal's low modes far: in our tests a denser mesh raised one by half in one metal, and made a large imaginary one real in another.", "The values leave out spin–orbit coupling."], "caution": "Some of these results are doubtful; see the notes after them.", "values": {"lines_allowed_by_symmetry": 6, "strongest_line_cm-1": null, "strongest_line_percent_of_area": null, "strongest_line_efficiency_1e-9_per_cm_per_sr": null, "total_efficiency_1e-9_per_cm_per_sr": null, "lines": [{"frequency_cm-1": 102, "symmetry": "Eg", "kinetic_energy_and_motion": "Hf 94%"}, {"frequency_cm-1": 154, "symmetry": "A1g", "kinetic_energy_and_motion": "Hf 95%"}, {"frequency_cm-1": 305, "symmetry": "A1g", "kinetic_energy_and_motion": "S 95%; stretches Hf–S"}, {"frequency_cm-1": 313, "symmetry": "Eg", "kinetic_energy_and_motion": "S 90%; stretches Hf–S"}, {"frequency_cm-1": 325, "symmetry": "B1g", "kinetic_energy_and_motion": "Si 100%"}, {"frequency_cm-1": 356, "symmetry": "Eg", "kinetic_energy_and_motion": "Si 94%; stretches Si–Si"}], "optical_modes_by_where_symmetry_allows_them": {"Raman": "2A1g + B1g + 3Eg", "infrared": "2A2u + 2Eu"}}, "structure": {"origin_choice": 2, "cell": {"a": 3.528, "c": 8.019}, "sites": [["Hf", "2c", 0.25, 0.25, 0.2679], ["Si", "2a", 0.75, 0.25, 0], ["S", "2c", 0.25, 0.25, 0.6211]], "relaxed_in": "r²SCAN", "starting_structure": "a measured one from the Crystallography Open Database"}, "ground_state": {"method": "r²SCAN", "program": "dft", "energy_above_hull_meV_per_atom": 0, "magnetic_order": "none"}, "notes_on_the_results": {"notes": ["In r²SCAN the crystal has no gap, so any laser would be in resonance.", "A separate calculation of its harmonic spectrum, by frozen waves, found no imaginary mode at its own wavevectors."]}, "run_times": {"this_property": ["r²SCAN DFPT Γ-point phonons with their ground state (6 atoms, 864 k-points): 2.2 min on 16 vCPUs (AMD EPYC)."]}}